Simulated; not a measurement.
{"formula": "C14H8I2", "space_group": "C2/c", "property": "relaxed structure and formation energy", "method": {"name": "r²SCAN+rVV10", "program": "dft", "known_error": "On molecular and organic crystals with hydrogen in our tests, none with a Hubbard U, it put 14 formation energies 0.1 eV per atom below their measured enthalpies, and made volumes 5% too small, on average. Its competing phases and elements may have used any of our builds. Put on one zero, their energies agreed within 0.13 meV per atom in nine of ten, but about one magnetic run in fifty ended in another state."}, "notes": ["The values with spin–orbit coupling rest on a further run, with no atom moved. All the others leave it out.", "The hull is built from a list of measured and predicted phases of these elements, in the same method. Most of those were relaxed by a learned potential and then loosely by DFT, which in a few left the potential's cell as it was.", "The formation energy leaves out zero-point energy, which matters with so much hydrogen.", "The cohesive energy is relative to free atoms, and not to free molecules.", "An organic compound can lie far above the hull and still keep, since its bonds change only over high barriers.", "The groups are judged by their atoms' distances, and leave out bonds to metals.", "A label such as C1 counts that element's sites, in the structure's order.", "The formation energy is relative to graphite, H₂ molecules and solid I₂.", "Our list of phases has no other structure of this formula, so none was compared.", "In a crystal of molecules, the gap in r²SCAN+rVV10 was typically 35 to 45% narrower than by G₀W₀ in our tests."], "structure": {"cell": {"a": 17.833, "b": 9.457, "c": 7.231, "beta": 110.41}, "sites": [["C", "8f", 0.0386, 0.1913, 0.3145], ["C", "8f", 0.0408, 0.0686, 0.818], ["C", "8f", 0.0812, 0.0617, 0.3846], ["C", "8f", 0.0822, 0.1955, 0.8887], ["C", "8f", 0.1601, 0.1957, 0.0172], ["C", "8f", 0.1612, 0.0581, 0.5154], ["C", "8f", 0.2, 0.0677, 0.0804], ["H", "8f", 0.0523, 0.2958, 0.843], ["H", "8f", 0.1904, 0.295, 0.0701], ["H", "8f", 0.1925, 0.1567, 0.5656], ["H", "8f", 0.2387, 0.4326, 0.8181], ["I", "8f", 0.0989, 0.3822, 0.4212]], "relaxed_in": "r²SCAN+rVV10", "before_relaxation": {"source": "a measured one from the Crystallography Open Database", "space_group": "C2/c", "cell": {"a": 18.094, "b": 9.456, "c": 7.419, "beta": 111.95}, "sites": [["C", "8f", 0.0382, 0.1921, 0.3154], ["C", "8f", 0.0413, 0.0675, 0.8202], ["C", "8f", 0.0808, 0.0617, 0.3863], ["C", "8f", 0.0829, 0.1931, 0.8911], ["C", "8f", 0.1592, 0.1927, 0.0219], ["C", "8f", 0.1601, 0.0583, 0.5207], ["C", "8f", 0.198, 0.0667, 0.0845], ["H", "8f", 0.0574, 0.28, 0.8471], ["H", "8f", 0.1854, 0.2786, 0.0694], ["H", "8f", 0.1873, 0.1436, 0.5668], ["H", "8f", 0.2488, 0.4331, 0.8275], ["I", "8f", 0.0976, 0.3807, 0.419]]}}, "values": {"formation_energy_eV_per_atom": 0.082, "energy_above_hull_meV_per_atom": 190, "cohesive_energy_eV_per_atom": 5.31, "band_gap_eV": 2.8, "gap_is_direct": false, "least_direct_gap_eV": 2.85, "density_g_per_cm3": 2.5, "volume_Å3_per_atom": 11.91, "magnetic_order": "none", "formation_energy_with_spin_orbit_eV_per_atom": 0.084, "band_gap_with_spin_orbit_eV": 2.75, "least_direct_gap_with_spin_orbit_eV": 2.81, "covalent_groups_of_non_metals_per_formula_unit": {"C14H8I2": 1}, "dimensions_of_bonding": 0, "is_polar": false, "nearest_neighbours_Å": {"C–H": 1.08, "C–C": 1.37, "C–I": 2.11}, "neighbours": {"C1": "2 C at 1.37 and 1.44 Å (122° apart) and 1 I at 2.11 Å", "C2 and C3": "3 C at 1.41 to 1.44 Å", "C4, C5, C6 and C7": "1 H at 1.08 Å and 2 C at 1.37 to 1.41 Å (C–C–C 120 to 122°)", "H1, H2, H3 and H4": "1 C at 1.08 Å", "I": "1 C at 2.11 Å"}, "lowest_mixture_of_other_formulas": [{"formula": "C", "share_of_atoms": 0.5}, {"formula": "CH4", "space_group": "I-43m", "share_of_atoms": 0.417, "formation_energy_eV_per_atom": -0.258, "structure_is_from": "the Materials Project"}, {"formula": "I2", "share_of_atoms": 0.083}], "energy_above_that_mixture_meV_per_atom": 190}, "measured": ["Measured at 223 K: a = 18.094 Å, b = 9.456 Å, c = 7.419 Å and β = 111.95° (Yokota et al., Acta Crystallographica E, 2012; COD 2236939). The relaxed volume is 2.9% smaller. In the measured cell, the relaxed fractional coordinates put every atom but H within 0.06 Å of its measured place, and every H within 0.18 Å. A measured place of H is often rough, above all where it was found with X-rays, which hardly see H and put it too near the atom that it is bonded to.", "Measured: volume 12.26 Å³/atom (223 K, diffraction)."], "notes_on_the_results": {"notes": ["DFT reaches this structure both by itself and after a learned potential has taken the relaxation's first steps. No distortion of lower symmetry was looked for, except any that an order of spins or orbitals brings, so the crystal may be unstable against one.", "The strongest bonds, judged by their lengths, form separate C₁₄H₈I₂ groups, and the shortest contact between those is H–H at 2.62 Å. Between atoms other than H it is C–C at 3.43 Å.", "No moments survive from a start with parallel spins.", "The band gap is indirect, from the zone-boundary point k = (0.5, 0.5, 0) to the zone-boundary point k = (1, 0, 0). The least direct gap lies at the zone-boundary point k = (0.5, 0.5, 0). Here k is in the reciprocal axes of the conventional cell."]}, "run_times": {"relaxation_and_ground_state": ["The learned potential PET-MAD, first guess at the structure, which DFT may not use (48 atoms): 30 s on 4 vCPUs (AMD EPYC).", "r²SCAN+rVV10 single point, 3 runs (48 atoms): from 8 s (16 k-points) to 21 s (24 k-points, spin-polarised) on 16 vCPUs (Intel Xeon), summing to 47 s.", "r²SCAN+rVV10 relaxation, 4 runs (48 atoms): from 21 s (16 k-points, 8 steps) to 28 s (75 k-points, 2 steps) on 16 vCPUs (Intel Xeon), summing to 1.7 min.", "r²SCAN+rVV10 single point with band energies, 2 runs (48 atoms, 24 k-points): 23 s (bands at 66 k-points) and 25 s (bands at 28 k-points) on 16 vCPUs (Intel Xeon).", "r²SCAN+rVV10+SOC single point with band energies (48 atoms, 16 k-points, bands at 10 k-points): 29 s on 16 vCPUs (Intel Xeon).", "Together these used 63 vCPU-minutes."]}}